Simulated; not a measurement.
{"reaction": "S(OH)2 → S(OH) + OH", "what": "Loss of OH from dihydroxosulfur as a radical, in the gas", "ligands": {"OH": "hydroxo"}, "about": "Each species is calculated as one uncharged molecule in vacuum, in its lowest form found, whatever its form in a real solid, liquid or vapour. Molecules are chosen to fill series, and some have never been made.", "series": ["Loss of OH from M(OH)2 as a radical, in the gas", "Loss of X from SX2 as a radical, in the gas"], "method": {"program": "The DFT code, in Gaussian basis sets, with all electrons and scalar relativity (X2C).", "structures": "Shapes, conformers and spins were searched with the learned potential OrbMol-v2. The lowest few of each spin were then relaxed in PBE0-D3(BJ), which also gave the harmonic vibrations. That used x2c-TZVPPall on C and H, and the energies' basis on other atoms.", "energies": "Single points on those structures, each with a search for lower electronic states, in x2c-TZVPPall (quadruple zeta from K on) with added diffuse functions, and with no counterpoise correction. Open shells are unrestricted, and so is a singlet where that lowers it. Each species has the spin that is lowest in ωB97M-V, which is the main method. ωB97M(2) is a double hybrid.", "CCSD(T)": "On restricted Hartree–Fock orbitals, in x2c-TZVPPall, plus MP2's change on going to x2c-QZVPPall with added diffuse functions. Hf to Hg instead have cc-pwCVTZ-PP and cc-pwCVQZ-PP, with core potentials. The valence is correlated, with any shells just under it, and the rest is frozen. It isn't extrapolated to a complete basis.", "thermal_terms": "An ideal gas at 1 bar, of rigid rotors with PBE0-D3(BJ)'s unscaled harmonic vibrations. The entropy of modes under about 100 cm⁻¹ is damped by Grimme's formula. Only one conformer counts, so entropies and free energies of floppy molecules are rough. All the methods share these terms, and the spin–orbit shift.", "charges_and_bond_orders": "Intrinsic charges and spin populations come from the DFT code's own form of intrinsic atomic orbitals, and bond orders are Wiberg–Mayer indices in similar orbitals.", "spin_orbit_coupling": "Only degenerate radicals' first-order lowering is counted, from their PBE0 orbitals, or for a free atom from the DFT code's built-in PBE atom."}, "check_against_measurements": "This reaction counts as unchecked, as the check had too few cases like it. On 36 measured main-group bond enthalpies (nearly all to H, halogens or alkyls, and none of them to Ga or In), ωB97M-V is off by a mean of 10 kJ/mol (3.1%), and passes the marks that were set beforehand.", "check_of_the_search": "Of 139 random reactions that were searched again, with 2.5 times the effort and other random starts, 0 of 263 species and 2 of 32 saddles came out over 4 kJ/mol lower. The largest fall in a barrier was 41 kJ/mol (13%). The reaction enthalpies moved by a mean of 0.1 kJ/mol (0.04%). That leaves out 1 whose repeat hadn't ended.", "products_less_reactants": {"enthalpy_at_298_K_kJ_per_mol": {"ωB97M-V": 312.8, "PBE0-D3(BJ)": 303.2, "r²SCAN-D4": 299.7, "ωB97M(2)": 312.3, "CCSD(T)": 305.5}, "agreement": "The 5 values agree on its sign. They span 13 kJ/mol, or 4% of ωB97M-V's.", "its_parts_kJ_per_mol": {"ωB97M-V electronic energy": 327.1, "spin–orbit shift": -0.8, "PBE0-D3(BJ) zero-point energy": -20.4, "heating to 298 K": 6.9}, "PBE0-D3(BJ)_entropy_at_298_K_J_per_mol_K": 155, "ωB97M-V_Gibbs_energy_at_1_bar_kJ_per_mol": {"298 K": 267, "500 K": 235, "700 K": 204}, "D3(BJ)_dispersion's_part_of_PBE0's_value_kJ_per_mol": 2.7}, "the_broken_bond_in_PBE0-D3(BJ)": {"ligand": "OH", "distances_Å": {"S–O": 1.637}, "bond_order": 0.92, "relaxed_force_constant_N_per_m": 420, "ligand's_intrinsic_charge_e": -0.31, "ligand's_Bader_charge_e": -0.56, "electronic_energy_to_part_the_unrelaxed_fragments_kJ_per_mol": 318, "their_relaxation_afterwards_kJ_per_mol": {"the rest": 0, "the ligand": 0}}, "ceilings_on_the_rate": {"method": "A rough ceiling, as no path was searched: the equilibrium constant, times the rate at which the two products would rejoin if every collision of hard spheres 5 Å across did so, and at most kT/h. A barrier to rejoining, a change of spin or the need to line up makes the real rate lower, perhaps by powers of ten. It's the forward rate alone, in the high-pressure limit, so a small molecule at a reactor's pressure can be far slower, and a surface far faster. The rates aren't checked against measurements, and an error of 10 kJ/mol changes one 8-fold at 300 °C. The methods share their entropies, whose error can be tenfold too, and isn't in the spread.", "200 °C": {"log10_of_the_rate_per_s": {"ωB97M-V": -16.4, "PBE0-D3(BJ)": -15.3, "r²SCAN-D4": -14.9, "ωB97M(2)": -16.3, "CCSD(T)": -15.6}, "spread_across_methods_in_powers_of_ten": 1.4, "in_ωB97M-V": {"set_by": "the products' parting", "ΔH_kJ_per_mol": 314, "log10_of_the_prefactor_of_exp(−ΔH/RT)_per_s": 18.2}}, "300 °C": {"log10_of_the_rate_per_s": {"ωB97M-V": -10.4, "PBE0-D3(BJ)": -9.5, "r²SCAN-D4": -9.2, "ωB97M(2)": -10.3, "CCSD(T)": -9.7}, "spread_across_methods_in_powers_of_ten": 1.2, "in_ωB97M-V": {"set_by": "the products' parting", "ΔH_kJ_per_mol": 313, "log10_of_the_prefactor_of_exp(−ΔH/RT)_per_s": 18.2}}, "400 °C": {"log10_of_the_rate_per_s": {"ωB97M-V": -6.2, "PBE0-D3(BJ)": -5.4, "r²SCAN-D4": -5.2, "ωB97M(2)": -6.1, "CCSD(T)": -5.6}, "spread_across_methods_in_powers_of_ten": 1.0, "in_ωB97M-V": {"set_by": "the products' parting", "ΔH_kJ_per_mol": 313, "log10_of_the_prefactor_of_exp(−ΔH/RT)_per_s": 18.1}}}, "species": [{"species": "S(OH)2", "name": "dihydroxosulfur", "formula": "H2O2S", "spin": "singlet", "starts_relaxed": {"by the learned potential": 32, "by DFT, until clearly higher": 4}, "in_PBE0-D3(BJ)": {"bonds_to_the_centre": [{"ligand": "OH", "count": 2, "distances_Å": {"S–O": 1.637}, "bond_order": 0.92, "relaxed_force_constant_N_per_m": 420, "ligand's_intrinsic_charge_e": -0.31}], "angles_degrees": {"O–S–O": [104]}, "centre's_charge_e": {"intrinsic": 0.62, "Bader": 1.12}, "dipole_moment_D": 0.67, "highest_filled_level_eV": -6.61, "orbital_gap_eV": 6.09, "zero_point_energy_kJ_per_mol": 78.0, "entropy_at_298_K_J_per_mol_K": 269, "strongest_harmonic_infrared_bands_[cm⁻¹,km/mol]": [[516, 132], [530, 89], [813, 195], [1192, 79], [3810, 149]], "atoms_Å": "S 0.000 0.000 0.000; O 0.054 0.420 -1.581; H -0.814 0.744 -1.845; O -0.583 -1.529 -0.026; H 0.149 -2.137 -0.176"}}, {"species": "S(OH)", "name": "hydroxosulfur", "formula": "HOS", "spin": "doublet", "⟨S²⟩_in_ωB97M-V": 0.753, "starts_relaxed": {"by the learned potential": 8, "by DFT, until clearly higher": 3}, "in_PBE0-D3(BJ)": {"bonds_to_the_centre": [{"ligand": "OH", "count": 1, "distances_Å": {"S–O": 1.626}, "bond_order": 1.16, "relaxed_force_constant_N_per_m": 490, "ligand's_intrinsic_charge_e": -0.21}], "centre's_charge_e": {"intrinsic": 0.21, "Bader": 0.5}, "centre's_intrinsic_spin_population": 0.83, "dipole_moment_D": 1.66, "highest_filled_level_eV": -6.82, "orbital_gap_eV": 3.31, "zero_point_energy_kJ_per_mol": 35.1, "entropy_at_298_K_J_per_mol_K": 240, "strongest_harmonic_infrared_bands_[cm⁻¹,km/mol]": [[881, 77], [1181, 49], [3808, 105]], "atoms_Å": "S 0.000 0.000 0.000; O 0.670 -0.305 1.450; H 1.328 -1.002 1.347"}}, {"species": "OH", "name": "hydroxyl radical", "formula": "HO", "smiles": "[OH]", "spin": "doublet", "⟨S²⟩_in_ωB97M-V": 0.753}], "run_times": ["search over shapes, conformers and spins, with the learned potential OrbMol-v2, 3 runs (2 to 5 atoms): 11 to 14 s each on 4 vCPUs (AMD EPYC, Intel Xeon).", "PBE0-D3(BJ) relaxations and vibrations, in the DFT code, 3 runs (2 to 5 atoms): 5 to 52 s each on 4 vCPUs (AMD EPYC).", "single points in four functionals, with PBE0's charges and bond orders, in the DFT code, 3 runs (2 to 5 atoms): 8 to 29 s each on 4 vCPUs (AMD EPYC).", "CCSD(T) in a triple-zeta basis, and MP2 in a quadruple-zeta one, in the DFT code, 3 runs (2 to 5 atoms): 3 to 14 s each on 4 vCPUs (AMD EPYC).", "PBE0-D3(BJ) single points of the two unrelaxed fragments, in the DFT code (3 atoms): 3 s on 4 vCPUs (AMD EPYC)."]}